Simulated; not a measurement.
{"material": "amorphous SiO₂/largely crystalline HfO₂ with an oxide layer of 50% Ca and 50% Sr", "family": "dipole layers between amorphous silica and largely crystalline hafnia", "design": {"dopant": "Sr", "codopant": "Ca", "share": 50}, "added_cations_1e14_per_cm2": {"Ca": 3.63, "Sr": 3.63}, "method": "Learned potentials made this structure. NEP89 quenched the two films, and PET-MAD relaxed them, and then, with every mass set to 25 u, melted the middle of the stack at 5000 K, held it at 3200 K for 4.5 ps, cooled it to 1400 K in 9 ps and then to 100 K, and relaxed it. r²SCAN at 500 eV (PAW, Γ point, dipole correction) then relaxed it for up to 12 steps, towards 0.12 eV/Å. Atoms tagged 0 stayed where the potentials put them, and those tagged 2 moved as one body. The undoped stacks' and crystalline oxides' values were calculated beforehand in the DFT code, with the same PAW files. A threshold shift is the vacuum step of a blank, which is the same stack with a layer of HfO₂, less this stack's.", "check_against_measurements": "This method missed its check: for six elements, differences between mean shifts were 0.32 V off, where 0.25 was allowed and predicting no change gives 0.44. That supports a large change's direction, and not its size. The other quantities are unchecked. No measured shift was compared for Ca. Measured with Sr alone, in other stacks: the most negative of five caps of unknown dose (Kirsch et al., Applied Physics Letters, 2008), whose shifts were 0.25 to 0.6 V in size (Sivasubramani et al., VLSI Symposium 2007).", "limits": "There is no silicon channel, gate metal or fixed charge, and the layer was put at the interface by hand. The potentials have no explicit long-range electrostatics. PET-MAD's energies favour large dipoles more than r²SCAN's do, so it probably exaggerates differences between layers. The slab's free faces can set its gap. The melt's height is fixed by an assumed volume for each oxide, which the added thickness mostly repeats.", "note": "This is one small glass. Its step scatters from glass to glass by 0.6 to 1.2 V, depending on the layer, so only the mean of many is a prediction. A state's shares are as the DFT code divides it among the atoms, and another division would give other shares.", "zero_of_the_shifts": "The blank only adds HfO₂ to HfO₂, which should shift nothing, yet its vacuum step lies 0.26 ± 0.05 V from that of the stack with no layer, for an unknown cause. So the zero of these shifts is unsure by about that much, and those from the blank were mostly more negative than the measured ones.", "threshold_shift_of_all_cells_V": {"mean": -1.178, "standard_error": 0.075, "cells": 127, "mean_from_the_stack_with_no_layer": -0.917}, "r2SCAN": {"vacuum_step_hafnia_less_silica_eV": -0.782, "slab_gap_eV": 4.308, "highest_filled_state_shares": {"Si": 0.0, "O": 0.95, "Hf": 0.04, "Ca": 0.0, "Sr": 0.0}, "lowest_empty_state_shares": {"Si": 0.08, "O": 0.6, "Hf": 0.05, "Ca": 0.19, "Sr": 0.09}, "threshold_shift_V": -0.07, "largest_force_left_eV_per_angstrom": 0.085, "dopants": {"Ca": {"effective_coordination_number": 4.38, "oxygen_bond_angstrom": 2.304, "share_of_its_oxygens_on_Si": 0.53, "share_of_its_oxygens_on_Hf": 0.53}, "Sr": {"effective_coordination_number": 5.93, "oxygen_bond_angstrom": 2.567, "share_of_its_oxygens_on_Si": 0.4, "share_of_its_oxygens_on_Hf": 0.7}}, "Si_O_Si_bridges": 43, "oxygens_on_one_Si": 10, "O_O_bonds": 0}, "structure_from_the_learned_potentials": {"cell_angstrom": [10.5, 10.5, 29.0], "elements": "Si O Si O O O O O O Si O O O O Si Si O Si O Si O O O O Si O Si Si O O Si O O Si Si Si O O O Si O Si O O O Si Si Si Si O O O O O O O O O O O Si Si O O Si O O Si O O O O O O O Hf Hf O O Hf O O O Hf O O Hf O Hf O O Hf O Hf O O Hf Hf O O Hf O O Hf O O O O Hf Hf Hf O O O O O Hf O Hf O O O O O O O O Hf Hf O O O Hf Hf Hf O O O O O O Hf Hf O Ca Sr Ca O O O O Ca Sr O Sr Ca O O O Sr", "tags": "0001010000110101000111100111100111110110010100100001100100011101111000111121211111212121212121111122121121212222111221222221121112212212122212221111111111111111", "positions_angstrom": [[9.522, 5.212, 6.526], [1.116, 10.161, 7.737], [8.882, 2.516, 6.52], [2.336, 8.834, 11.382], [2.77, 6.05, 5.694], [5.271, 3.885, 13.143], [8.828, 3.955, 5.743], [6.67, 3.954, 9.092], [2.35, 8.626, 5.812], [1.227, 9.735, 6.147], [7.422, 4.471, 14.382], [8.326, 7.11, 10.286], [7.623, 1.512, 6.253], [4.736, 8.181, 10.238], [9.323, 7.994, 6.466], [3.195, 4.446, 9.291], [2.025, 3.406, 5.432], [4.542, 7.228, 8.977], [2.175, 1.933, 7.482], [3.0, 10.279, 11.238], [8.716, 1.171, 10.859], [0.602, 1.851, 9.445], [0.07, 2.756, 11.801], [5.944, 7.46, 8.158], [6.15, 8.318, 6.778], [2.493, 0.887, 12.275], [7.71, 6.87, 11.797], [9.693, 7.836, 9.652], [2.786, 0.344, 9.698], [8.635, 5.38, 7.894], [1.447, 2.0, 6.025], [6.901, 9.861, 10.38], [6.0, 2.062, 10.974], [5.739, 9.096, 11.118], [6.824, 4.187, 12.879], [0.362, 3.256, 10.267], [1.71, 0.561, 5.304], [4.181, 3.206, 9.674], [1.908, 6.778, 12.85], [3.375, 7.465, 6.262], [9.518, 6.581, 5.684], [9.078, 2.098, 12.175], [7.717, 8.217, 6.358], [4.033, 5.81, 9.7], [3.365, 7.484, 7.888], [2.111, 4.739, 6.408], [1.619, 6.082, 14.344], [8.258, 4.146, 8.869], [6.875, 0.624, 7.419], [3.033, 4.495, 7.703], [9.944, 7.774, 7.972], [9.253, 1.408, 13.61], [7.951, 3.249, 12.233], [5.924, 9.937, 6.871], [8.842, 2.826, 8.118], [9.548, 9.403, 10.038], [4.935, 7.755, 5.807], [0.576, 4.932, 6.906], [10.242, 9.147, 5.778], [0.385, 7.355, 10.665], [8.328, 10.439, 9.896], [5.759, 2.651, 9.553], [5.98, 1.523, 8.411], [4.614, 10.128, 11.703], [1.091, 7.996, 12.033], [9.501, 4.158, 9.987], [6.512, 8.039, 12.122], [1.67, 0.915, 8.635], [10.326, 1.927, 6.148], [8.086, 10.448, 8.264], [1.776, 4.141, 10.092], [0.324, 8.919, 13.09], [9.931, 6.426, 18.02], [6.66, 1.133, 18.031], [1.418, 4.688, 23.691], [10.206, 2.42, 19.573], [8.424, 6.133, 22.161], [4.718, 3.578, 19.131], [8.392, 7.251, 15.621], [10.052, 7.622, 19.555], [10.01, 1.339, 17.862], [8.415, 8.845, 19.854], [6.667, 2.297, 21.685], [8.285, 5.188, 18.104], [1.412, 2.244, 23.628], [4.987, 6.373, 20.07], [3.167, 3.54, 23.268], [1.358, 1.028, 19.973], [6.668, 3.547, 23.272], [2.798, 9.162, 18.269], [4.922, 9.938, 23.688], [3.156, 2.461, 19.557], [10.165, 7.54, 21.67], [1.405, 0.11, 17.857], [8.47, 1.132, 20.016], [6.699, 9.137, 18.202], [8.45, 10.291, 18.404], [4.859, 10.323, 18.296], [6.672, 10.267, 21.874], [8.424, 9.945, 23.686], [6.543, 2.626, 19.343], [3.172, 5.011, 21.876], [1.414, 3.492, 19.074], [6.612, 7.672, 19.628], [10.168, 10.266, 21.864], [9.244, 4.465, 16.449], [3.166, 2.29, 21.68], [1.426, 6.769, 19.976], [4.922, 0.881, 22.166], [10.172, 8.794, 23.254], [1.419, 0.878, 22.153], [10.16, 2.294, 21.674], [3.214, 1.249, 17.944], [0.387, 5.045, 14.261], [8.32, 6.318, 20.012], [8.42, 2.252, 23.637], [4.922, 6.129, 22.164], [1.201, 7.188, 15.466], [3.173, 8.792, 23.258], [6.682, 7.545, 21.679], [3.175, 7.538, 21.675], [3.174, 10.263, 21.867], [4.916, 4.69, 23.696], [3.332, 6.502, 17.764], [1.276, 10.354, 15.919], [1.421, 7.497, 23.623], [4.914, 1.168, 20.021], [3.321, 7.473, 19.486], [9.018, 5.623, 14.732], [8.431, 7.501, 23.636], [6.671, 5.018, 21.882], [10.397, 9.239, 18.303], [8.419, 0.885, 22.159], [1.421, 6.124, 22.157], [6.715, 8.283, 16.31], [4.914, 2.247, 23.641], [8.603, 3.666, 19.437], [4.927, 7.498, 23.634], [8.421, 4.695, 23.692], [10.17, 5.012, 21.872], [6.782, 6.647, 17.777], [6.677, 8.795, 23.264], [10.167, 3.541, 23.264], [1.422, 9.938, 23.678], [0.848, 0.54, 13.709], [8.166, 2.186, 15.954], [4.19, 2.368, 12.036], [8.791, 6.668, 12.938], [3.008, 5.432, 14.842], [8.228, 9.904, 16.351], [4.855, 8.866, 19.714], [10.087, 8.778, 15.541], [5.002, 5.099, 16.761], [5.013, 9.593, 16.435], [1.299, 5.224, 17.296], [3.274, 8.14, 16.14], [5.363, 7.195, 15.296], [6.855, 3.776, 17.625], [6.74, 5.537, 11.899], [4.562, 6.338, 13.135]]}, "structure_after_r2SCAN": {"cell_angstrom": [10.5, 10.5, 29.0], "elements": "Si O Si O O O O O O Si O O O O Si Si O Si O Si O O O O Si O Si Si O O Si O O Si Si Si O O O Si O Si O O O Si Si Si Si O O O O O O O O O O O Si Si O O Si O O Si O O O O O O O Hf Hf O O Hf O O O Hf O O Hf O Hf O O Hf O Hf O O Hf Hf O O Hf O O Hf O O O O Hf Hf Hf O O O O O Hf O Hf O O O O O O O O Hf Hf O O O Hf Hf Hf O O O O O O Hf Hf O Ca Sr Ca O O O O Ca Sr O Sr Ca O O O Sr", "tags": "0001010000110101000111100111100111110110010100100001100100011101111000111121211111212121212121111122121121212222111221222221121112212212122212221111111111111111", "positions_angstrom": [[9.522, 5.212, 6.526], [1.116, 10.161, 7.737], [8.882, 2.516, 6.52], [2.355, 8.886, 11.335], [2.77, 6.05, 5.694], [5.26, 4.047, 13.02], [8.828, 3.955, 5.743], [6.67, 3.954, 9.092], [2.35, 8.626, 5.812], [1.227, 9.735, 6.147], [7.461, 4.687, 14.176], [8.26, 7.23, 10.162], [7.623, 1.512, 6.253], [4.744, 8.173, 10.252], [9.323, 7.994, 6.466], [3.2, 4.431, 9.294], [2.025, 3.406, 5.432], [4.542, 7.228, 8.977], [2.175, 1.933, 7.482], [2.997, 10.339, 11.184], [8.635, 1.294, 10.733], [0.62, 1.846, 9.458], [0.008, 2.733, 11.771], [5.944, 7.46, 8.158], [6.15, 8.318, 6.778], [2.497, 0.98, 12.18], [7.692, 7.021, 11.691], [9.656, 7.918, 9.602], [2.825, 0.346, 9.635], [8.635, 5.38, 7.894], [1.447, 2.0, 6.025], [6.847, 9.934, 10.31], [5.995, 2.037, 10.967], [5.727, 9.162, 11.09], [6.802, 4.396, 12.728], [0.371, 3.264, 10.259], [1.71, 0.561, 5.304], [4.183, 3.2, 9.65], [1.744, 6.86, 12.698], [3.375, 7.465, 6.262], [9.518, 6.581, 5.684], [8.935, 2.221, 12.052], [7.717, 8.217, 6.358], [4.024, 5.816, 9.707], [3.365, 7.484, 7.888], [2.111, 4.739, 6.408], [1.318, 5.99, 14.049], [8.258, 4.146, 8.869], [6.875, 0.624, 7.419], [3.033, 4.495, 7.703], [9.944, 7.774, 7.972], [9.002, 1.502, 13.475], [7.88, 3.432, 12.021], [5.924, 9.937, 6.871], [8.842, 2.826, 8.118], [9.53, 9.478, 10.047], [4.935, 7.755, 5.807], [0.576, 4.932, 6.906], [10.242, 9.147, 5.778], [0.381, 7.432, 10.54], [8.295, 10.489, 9.875], [5.744, 2.65, 9.557], [5.98, 1.523, 8.411], [4.597, 10.176, 11.683], [1.019, 8.119, 11.897], [9.527, 4.175, 9.957], [6.548, 8.191, 12.112], [1.67, 0.915, 8.635], [10.326, 1.927, 6.148], [8.086, 10.448, 8.264], [1.775, 4.152, 10.086], [0.252, 9.133, 12.861], [9.487, 6.866, 17.571], [6.291, 1.465, 17.577], [1.022, 5.017, 23.248], [9.82, 2.731, 19.146], [8.028, 6.462, 21.718], [4.333, 3.897, 18.677], [8.001, 7.492, 15.212], [9.653, 7.988, 19.138], [9.656, 1.659, 17.41], [7.997, 9.177, 19.414], [6.271, 2.627, 21.242], [7.924, 5.518, 17.754], [1.016, 2.574, 23.186], [4.584, 6.718, 19.618], [2.771, 3.87, 22.825], [0.975, 1.333, 19.53], [6.272, 3.876, 22.829], [2.437, 9.53, 17.88], [4.526, 10.268, 23.245], [2.789, 2.768, 19.125], [9.769, 7.869, 21.227], [1.034, 0.428, 17.446], [8.071, 1.455, 19.56], [6.296, 9.464, 17.743], [8.059, 10.593, 17.959], [4.486, 10.653, 17.832], [6.276, 10.596, 21.432], [8.028, 10.274, 23.243], [6.18, 2.933, 18.917], [2.776, 5.34, 21.433], [1.032, 3.804, 18.75], [6.205, 8.01, 19.186], [9.772, 10.596, 21.421], [9.104, 4.71, 16.28], [2.77, 2.619, 21.237], [1.033, 7.082, 19.498], [4.526, 1.211, 21.723], [9.775, 9.123, 22.811], [1.023, 1.208, 21.71], [9.764, 2.623, 21.231], [2.822, 1.592, 17.477], [0.186, 4.879, 13.813], [7.93, 6.647, 19.586], [8.024, 2.581, 23.194], [4.526, 6.459, 21.721], [0.488, 7.036, 15.043], [2.777, 9.122, 22.815], [6.286, 7.875, 21.236], [2.779, 7.868, 21.232], [2.777, 10.592, 21.424], [4.52, 5.02, 23.253], [2.958, 6.947, 17.326], [1.01, 10.459, 15.529], [1.025, 7.826, 23.18], [4.529, 1.497, 19.567], [2.939, 7.861, 19.07], [9.039, 5.887, 14.583], [8.035, 7.831, 23.193], [6.274, 5.347, 21.439], [10.034, 9.602, 17.946], [8.023, 1.215, 21.716], [1.024, 6.454, 21.714], [6.366, 8.529, 15.878], [4.518, 2.577, 23.198], [8.229, 3.992, 19.076], [4.53, 7.827, 23.191], [8.025, 5.025, 23.25], [9.774, 5.341, 21.429], [6.402, 6.965, 17.365], [6.28, 9.124, 22.821], [9.771, 3.871, 22.821], [1.026, 10.268, 23.236], [0.695, 0.827, 13.434], [7.964, 2.53, 15.619], [4.407, 2.165, 12.324], [8.859, 6.836, 12.732], [2.709, 5.519, 14.683], [7.883, 10.156, 15.925], [4.49, 9.228, 19.296], [9.684, 9.037, 15.042], [4.599, 5.416, 16.468], [4.609, 9.918, 15.973], [0.956, 5.617, 17.178], [2.87, 8.527, 15.679], [4.964, 7.481, 14.885], [6.522, 4.114, 17.229], [6.69, 5.721, 11.745], [4.327, 6.418, 12.83]]}, "run_times": ["melt and quench of 2 cells with the learned potential PET-MAD, 64 runs (160 atoms): 1,929 to 5,325 s each on 4 vCPUs (AMD EPYC, Intel Xeon).", "r²SCAN relaxation, 127 runs (160 atoms): 106 to 887 s each on 16 vCPUs (AMD EPYC, Intel Xeon).", "HSE06 single point, 4 runs (160 atoms): 398 to 723 s each on 16 vCPUs (AMD EPYC, Intel Xeon)."]}